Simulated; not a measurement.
{"formula": "SrGe2", "space_group": "P-3m1", "property": "orbital make-up of the electronic states", "method": {"name": "r²SCAN, with Löwdin's projections of the states", "program": "our DFT code", "known_error": "In our tests on 61 crystals, our DFT code and VASP agreed within 0.05 eV on a centre and 1 point on a share nine times in ten, but another choice of orbitals often changes a share by 10 to 60% of itself, and typically moves a centre by 0.1 eV, or by 0.3 for an early metal's d and 0.7 for a metal's p."}, "notes": ["Our DFT code projects the states on free atoms' orbitals, made orthogonal by Löwdin's method, and our own script averages over energy, so counts and shares are approximate.", "A shell's centre is the mean energy of the middle 80% of its filled states, over all its element's atoms, and its marks are the means around their 10% and 90% points. Its count includes its share of the bonds, so a formally empty shell has one too.", "Energies are from the Fermi level, and states are counted down to −17 eV. A shell may have gaps between its marks, so its centre is a mean and needn't be a level. Weight in a distant band can pull a mark far out, and the centre too.", "Densities of states are of both spins, and are converged to about 5%, except beside narrow peaks and in dips. Those at the Fermi level are averaged over about 0.1 eV, so beside a steep edge they take in its tail.", "The rest of the states lies in shells that aren't named, such as most elements' outer s, or in no orbital, as between the atoms. Most metals' empty p shells aren't projected on, so their neighbours' counts and shares take in part of that weight.", "The empty d shell of Sr is projected on for the shares, and not for the counts.", "The d shell of Sr is wide enough to take in part of the neighbours' states, so its weight at the Fermi level can be too high.", "The remaining notes are on the crystal's structure and ground state.", "The measured crystal that matches it was made under high pressure, and may be only metastable at normal pressure."], "values": {"filled_shells": {"Ge 4s": {"electrons_per_atom": 1.5, "centre_eV": -9.11, "lower_mark_eV": -11.6, "upper_mark_eV": -4.7}, "Ge 4p": {"electrons_per_atom": 3.1, "centre_eV": -3.45, "lower_mark_eV": -8.2, "upper_mark_eV": -1.5}}, "states_at_the_fermi_level_per_eV_per_atom": 0.091, "mean_states_per_eV_per_atom_in_ranges_from_the_fermi_level": {"−1.5 to 0 eV": 0.19, "−0.3 to 0 eV": 0.051, "0 to 0.3 eV": 0.12, "0 to 1.5 eV": 0.45}, "shares_at_the_fermi_level_percent": {"Ge 4p": 43, "Sr 4d": 32, "Ge 4s": 16, "the rest": 8}, "states_at_the_fermi_level_per_eV_per_atom_of_its_element": {"Sr 4d": 0.089, "Ge 4s": 0.022, "Ge 4p": 0.06}}, "structure": {"cell": {"a": 4.124, "c": 5.166}, "sites": [["Sr", "1a", 0, 0, 0], ["Ge", "2d", "1/3", "2/3", 0.4046]], "relaxed_in": "r²SCAN", "starting_structure": "a measured one from the Crystallography Open Database"}, "ground_state": {"method": "r²SCAN", "program": "our DFT code", "energy_above_hull_meV_per_atom": 0, "magnetic_order": "none"}, "notes_on_the_results": {"notes": ["Within 1.5 eV of the Fermi level the density of states, per eV and atom and averaged over about 0.1 eV, is highest (0.76) at the upper end of that range. Within 1.5 eV of the Fermi level it is lowest (0.048) at −0.15 eV."]}, "run_times": {"this_property": ["Our DFT code, r²SCAN single point with density of states, 2 runs (3 atoms, 700 k-points, 4,212-point k-mesh for the density of states): 10 to 19 s each on 4 vCPUs.", "Of these, the runs added for the analysis of the shells used 40 vCPU-seconds.", "Of these, the runs added for the analysis of the Fermi level used 76 vCPU-seconds."]}}